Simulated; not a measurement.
{"formula": "ScPd2AgAl2", "space_group": "P-3m1", "property": "optical response and colour of a metal", "method": {"name": "r²SCAN", "program": "dft", "known_error": "In our tests on 21 metals, its reflectance near 633 nm missed the measured one by 4 percentage points in the median, but by 19 to 28 in copper, TiN and AuAl₂, and in an earlier test by 38 in VN."}, "notes": ["The spectrum is that of independent particles, without local fields or spin–orbit coupling. The free electrons' damping isn't calculated, but taken as 0.1 eV. The transitions between bands are smeared by 0.1 eV, and their lifetimes, which would smooth peaks and dips, are left out.", "A reflectance is a flat surface's at normal incidence, and the colour is that of its mirror reflection in daylight. They and ε are means over polarisations. The film is free-standing and has that mean ε, and the sunlight is AM1.5G. The sphere is far smaller than the wavelength, and a value for a range is a mean over photon energy. The dip is the lowest clear local minimum from 390 to 750 nm, and its place is only rough.", "The lowest plasmon is taken as the first energy at which ε₁ rises through zero with an ε₂ under 2, or under 5 if that zero is sharp. The strongest peak of energy loss can lie far higher. Over 8 eV ε₁ often grazes zero, so the plasmon can be many eV wide, and another zero could have counted. Its energy hasn't been tested against measurement."], "structure": {"cell": {"a": 4.397, "c": 5.864}, "sites": [["Sc", "1a", 0, 0, 0], ["Pd", "2d", "1/3", "2/3", 0.2525], ["Ag", "1b", 0, 0, 0.5], ["Al", "2d", "1/3", "2/3", 0.7052]], "relaxed_in": "r²SCAN", "starting_structure": "a calculated one from the Alexandria database"}, "values": {"unscreened_plasma_energy_of_free_electrons_eV": 5.79, "least_unscreened_plasma_energy_over_polarisations_eV": 5.03, "polarisation_of_plasmon_and_onset": "across c", "lowest_plasmon_eV": 12.55, "interband_onset_eV": null, "reflectance_percent": {"450 nm": 40, "550 nm": 50, "633 nm": 62, "650 nm": 65}, "permittivity_at_633_nm": {"ε1": -7.8, "ε2": 11}, "dip_in_reflectance": {"wavelength_nm": 440, "reflectance_percent": 40}, "interband_ε2": {"0.5 eV": 80, "0.75 eV": 47, "1 eV": 23, "1.25 eV": 16, "1.5 eV": 13, "2 eV": 9.9, "3 eV": 8.7, "5 eV": 5.8}, "plasmonic_quality_−ε1/ε2_at_633_nm": 0.74, "colour_CIELAB": {"L*": 77, "a*": 5, "b*": 11, "C*": 12}, "sunlight_absorbed_by_an_opaque_piece_percent": 34, "daylight_through_a_10_nm_film_percent": 41, "width_of_hyperbolic_range_eV": 0.0, "absorption_of_a_small_sphere_in_water_um2_per_um3": {"400 to 700 nm": 25, "700 to 1350 nm": 4.9}, "mean_interband_ε2_from_800_to_2500_nm": 32}, "ground_state": {"method": "r²SCAN", "program": "dft", "energy_above_hull_meV_per_atom": 83, "magnetic_order": "none"}, "notes_on_the_results": {"notes": ["The free electrons' plasma energy is 5.79 eV (6.1 across c and 5.0 along c). The plasmon is given for light polarised across c, where the crystal conducts best. That polarisation's ε₁ first rises through zero at 2.40 eV, but with an ε₂ of 7.5 that is too damped to count as a plasmon. The lowest zero that is sharp, or has little loss, is the plasmon at 12.55 eV.", "Up to 8 eV, the mean ε₂ of the transitions between bands has a local peak of 11 at 4.3 eV. For light polarised across c, the ε₂ of the transitions between bands is already over 1 at 0.3 eV, the lowest energy that is looked at, so no onset is given. A clear window, in which it stays under 1 just above the plasmon, is looked for only where the plasmon lies under 5 eV.", "At 633 nm, depending on the polarisation, it reflects 59% across c and 68% along c, a contrast of 9 points.", "The absorption of a small sphere of it in water has no strong, clear peak between 0.5 and 5 eV, but rises to 88 μm² per μm³ by 5 eV. The sphere's plasmon needs ε₁ near −3.5 and a small ε₂.", "From 2.40 eV to 4.26 eV, ε₁ is negative for one polarisation and positive for another, and that is the widest of several such stretches. But to count as hyperbolic it has to be larger in size than ε₂ in both, and no such range is 0.05 eV wide. Within that stretch it comes nearest at 2.89 eV, where ε is 3.3 + 8.5i across c and −4.1 + 7.9i along c."]}, "run_times": {"this_property": ["r²SCAN single point with independent-particle optics (6 atoms, 800 k-points, 83 bands, k·p interpolation between the k-points): 60 s on 4 vCPUs (AMD EPYC)."]}}